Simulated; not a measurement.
{"formula": "Ca4AsBr5", "space_group": "C2/m", "property": "refractive index and optical absorption", "method": {"name": "r²SCAN+rVV10 by independent particles, moved to HSE06's gap, without excitons, local fields, phonons or spin–orbit coupling", "program": "dft", "known_error": "In our tests on 54 crystals with direct gaps over 1.2 eV, it missed the refractive index measured below the gap by 3% on average, while Abbe numbers were about a quarter too high, and absorption near the edge was often only half the measured."}, "notes": ["The onsets share the error of HSE06's gap. In our tests on 150 semiconductors to which it gave 1 to 4 eV, HSE06 missed the measured gap by 0.3 eV on average, and was up to about 1 eV too narrow in ionic ones.", "Coordinates of k are in the reciprocal axes of the conventional cell.", "The remaining notes are on the crystal's structure and ground state.", "The gap of a halide in r²SCAN+rVV10 is typically 25 to 35% too narrow, by our tests."], "structure": {"cell": {"a": 18.193, "b": 4.222, "c": 8.247, "beta": 105.53}, "sites": [["Ca", "4i", 0.1636, 0, 0.1048], ["Ca", "4i", 0.497, 0, 0.7597], ["As", "2a", 0, 0, 0], ["Br", "2c", 0, 0, 0.5], ["Br", "4i", 0.3311, 0, 0.1484], ["Br", "4i", 0.3301, 0, 0.655]], "relaxed_in": "r²SCAN+rVV10", "starting_structure": "a calculated one from the Alexandria database"}, "values": {"refractive_index_at_long_wavelengths": 1.98, "electronic_permittivity": 3.93, "refractive_index_at_589_nm": 2.08, "refractive_index_at_589_nm_by_polarisation": {"nearly perpendicular to the ab plane": 2.05, "at 7° from a": 2.07, "along b": 2.12}, "birefringence_at_long_wavelengths": 0.037, "birefringence_at_589_nm": 0.074, "abbe_number": null, "onset_of_direct_absorption_at_1_per_μm_eV": 2.7, "onset_above_band_gap_eV": 0.04, "onset_of_direct_absorption_at_10_per_μm_eV": 3.7, "direct_absorption_at_589_nm_per_μm": 0, "efficiency_of_an_ideal_solar_cell_0.5_μm_thick_by_direct_absorption_percent": 8.3}, "ground_state": {"method": "r²SCAN+rVV10", "program": "dft", "energy_above_hull_meV_per_atom": 2, "magnetic_order": "none"}, "notes_on_the_results": {"notes": ["Every transition is moved up by 0.51 eV, which makes the least direct gap 2.69 eV, as in HSE06. The band gap in HSE06 is 2.66 eV, and without phonons nothing is absorbed between the two.", "The transition across r²SCAN+rVV10's least direct gap, at the zone-boundary point k = (1, 0, 0), is weak: its Kane energy 2|p|²/m is 0.96 eV, as a mean over polarisations. The first transition at that point whose mean Kane energy is 1 eV or more lies 2.07 eV higher.", "Some polarisation reaches 1 per μm at 2.69 eV, and at 3.43 eV all of them do, a spread of 0.74 eV. The first polarisation lies along b and the last perpendicular to the bc plane, 90° apart.", "Up to 10 eV, the mean ε₂, smoothed by 0.1 eV, has peaks of 2.9 at 4.3 eV, 3.9 at 6.7 eV and 4.9 at 8.5 eV.", "The mean index rises by 0.1087 from 656 to 486 nm, for an Abbe number of 10.0, which doesn't count, since the crystal absorbs at or near those wavelengths.", "Sunlight (AM1.5G) offers 4.4 mA/cm² above the band gap of 2.66 eV, of which a film 500 nm thick on a mirror, with no reflection at its front, absorbs 3.8. With only the radiative loss of a perfect absorber with that gap, a film's efficiency would be 8.3%."]}, "run_times": {"this_property": ["HSE06 single point with band energies (10 atoms, 36 k-points, bands at 4 k-points): 15 s on 16 vCPUs (AMD EPYC).", "r²SCAN+rVV10 single point with independent-particle optics (10 atoms, 60 k-points, 30-point k-mesh for the optics, 119 bands, k·p interpolation between the k-points): 1.9 min on 4 vCPUs (Intel Xeon).", "r²SCAN+rVV10 single point with independent-particle optics (10 atoms, 60 k-points, 1 k-point for the optics, 40 empty bands): 38 s on 4 vCPUs (Intel Xeon).", "Together these used 14 vCPU-minutes."]}}